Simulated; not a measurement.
{"formula": "AgRh2Te4", "space_group": "Fd-3m", "property": "electric field gradients and quadrupole couplings", "method": {"name": "r²SCAN+rVV10", "program": "dft", "known_error": "In our tests on 74 crystals, 83 quadrupole couplings of various elements lay typically 10% from the measured ones, and within 25% four times in five, though small ones can be far off."}, "notes": ["The gradients are for atoms at rest. Vzz is the tensor's principal value of largest size.", "Spin–orbit coupling is left out, which can move the gradients at and beside Te. In our tests it moved some heavy elements' by next to nothing, and Bi's in Bi₂Se₃ by over half."], "caution": "Some of these results are doubtful; see the notes after them.", "values": {"sites": {"Ag": {"Vzz_1e21_V_per_m2": 0.0}, "Rh": {"Vzz_1e21_V_per_m2": -2.7, "asymmetry": 0.0, "Vzz_axis": "along ⟨111⟩"}, "Te": {"Vzz_1e21_V_per_m2": 2.56, "asymmetry": 0.0}}}, "structure": {"origin_choice": 2, "cell": {"a": 11.225}, "sites": [["Ag", "8a", 0.125, 0.125, 0.125], ["Rh", "16d", 0.5, 0.5, 0.5], ["Te", "32e", 0.2648, 0.2648, 0.2648]], "relaxed_in": "r²SCAN+rVV10", "starting_structure": "a calculated one from the Alexandria database"}, "ground_state": {"method": "r²SCAN+rVV10", "program": "dft", "energy_above_hull_meV_per_atom": 35, "magnetic_order": "none"}, "notes_on_the_results": {"notes": ["Among the atoms of Rh, Vzz lies along 4 different directions.", "By Löwdin's projections, Rh's d orbitals hold 8.36 electrons, and dxy + dx²−y² − (dxz + dyz)/2 − dz² is −0.01, with z along the axis of Vzz. These counts move charge from anions to cations, so they compare only between sites with like neighbours, and to about 0.03 electron. A positive imbalance makes Vzz more positive, but uneven p orbitals, which aren't counted, often outweigh it.", "At Te, a coarser mesh of k-points may change the gradient by up to a quarter, or by 0.04 × 10²¹ V/m² where it is small."]}, "run_times": {"this_property": ["r²SCAN+rVV10 single point with electric field gradients (14 atoms, 8×8×8 k-mesh): 12 s on 16 vCPUs (Intel Xeon).", "r²SCAN+rVV10 single point with electric field gradients (14 atoms, 7×7×7 k-mesh): 32 s on 4 vCPUs (Intel Xeon).", "r²SCAN+rVV10 single point (14 atoms, 7×7×7 k-mesh): 63 s on 4 vCPUs (Intel Xeon).", "Together these used 9.5 vCPU-minutes."]}}